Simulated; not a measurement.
{"film": "Al3Sc", "face": "Al₃Sc(111)", "precursor": "Sc(acac)3", "co_reactants": ["AlI3", "H2"], "abbreviations": {"Hacac": "acetylacetone (enol), C5H8O2", "acac": "acetylacetonate, C5H7O2"}, "about": "A calculated cycle of thermal atomic layer deposition (ALD), in growth on one face of the film itself, so it says nothing of nucleation on another material. Its values are calculated, and use a measurement only where they say so. The precursor and the process may never have been tried, and volatility wasn't calculated. * marks an adsorbed species, (g) a gas and (s) a solid. Formulas show which atoms are joined, and no multiple bonds.", "caveat": "In rev-vdW-DF2's tests of this slab with Cl, CO and an adatom, a finer k-mesh than the energies' moved an energy of adsorption by up to 0.03 eV (2.3%), a wider cell (where the site was the same) by 0.04 eV (2.8%), and more held layers by 0.11 eV (7.6%), where the percentages are of those energies' mean size.", "series": ["Thermal ALD on Al₃Sc(111) with AlI3 and then H2, in which the metal's precursor changes", "Thermal ALD on Al₃Sc(111) from Sc(acac)3, in which the co-reactant changes", "Thermal ALD from Sc(acac)3 and AlI3 and then H2, in which the film or its face changes"], "conditions": "Sc(acac)3 at 10 Pa for 2 s, then AlI3 at 100 Pa for 10 s, then H2 at 100 Pa for 10 s, each followed by 5 s in vacuum. Single AlI3 units are in equilibrium with larger molecules, which are taken to land as such units with no barrier.", "method": {"slab": "The slab was cut from the crystal at rev-vdW-DF2's lattice (a = 4.094 Å), and is 7.3 Å thick, with its lowest 50% of atoms held and Al and Sc outermost. In rev-vdW-DF2 it had the lowest surface energy of 9 endings of 5 low-index faces that aren't polar, each in its smallest cell, at chemical potentials midway between those of the film's equilibria with its two neighbouring solids.", "dft": "Plane-wave PAW DFT in our DFT code. Each adsorbed fragment and each step was calculated alone on a slab about 11 to 14 Å wide. Learned potentials proposed poses and paths, and rev-vdW-DF2 gave the structures and the adsorbates' harmonic vibrations. r²SCAN+rVV10, optB88-vdW and RPBE are single points on those. optB88-vdW is close kin to rev-vdW-DF2, so their agreement shows little. RPBE has no dispersion, and can leave a molecule unbound on those structures, which acts as a false barrier to its landing, so its kinetics means little for bulky precursors.", "network": "The steps were listed by rule: the loss of each ligand, the scissions of small fragments, chosen transfers of H and of ligands, and the ways to volatile products. A step outside that list may be faster. A metal complex or silane that any of our cycles doses is taken only in the pose in which it lands, even where a step makes it on the face. Some have a form that is lower by 0.2 to about 2 eV, so such a step can be far too slow. A larger ligand breaks down only by the one or two routes that a rough search with the learned potential PET-MAD found easiest, and takes H in one order. That choice matters: for one Ru precursor, adding other cycles' carbon fragments cut the growth 7 to 600 times, and the precursor's own deposition thousands of times. The co-reactant by itself runs on all this cycle's steps, which depend on the precursor's ligands, so its own deposit, and whether growth counts as self-limited, can differ greatly between cycles on one face.", "rates": "Harmonic transition-state theory, on the adsorbates' own modes less a saddle's lowest, with those under 50 cm⁻¹ raised to that, and ideal gases with their full entropy. There's no tunnelling, and equivalent paths count once. Diffusion and a molecule's landing in its adsorbed state are assumed to have no barrier. An atom joins or leaves a solid, with no barrier, as a bare adatom. On a flat face a lone one usually lies well above the solid, so the last ligand may leave more easily at a real step or island. A metal atom can also do so with one of the face's O, as at a kink, and in a further run with one halogen. Either can give etching, which may or may not be real. Where DFT's layers of a compound film's own elements, or of Al or Zn, gather into islands, atoms also pass straight between those and the solids, which can speed etching as well as growth, though a step's values are a lone adatom's. Other atoms first have to leave theirs.", "simulation": "Our own mean-field rate equations, with 15 sites a nm² and nothing fitted to measurements, ran from the clean face for up to 100 cycles. Residues can go on building up for thousands, so even a growth that isn't marked as still changing may later fall, or stop. By-products never return, one with a metal, Si or B but no C or H leaves no faster than its vapour pressure in that functional allows (where it isn't also a reactant, and the calculated solids and 100 Pa of O2 can make it up; RPBE's is often many powers of ten above the others', and can give false etching), and the face keeps its structure. In a cycle, residues stay on top and block the face, and a solid that their chemical potentials favour is only noted. The precursor was also run by itself, on the steps that all its cycles on this face share, and once more with its metal's carbides, nitrides, oxides and phosphides free to grow and one atomic layer of the film within reach. Any carbon of its own can also become graphite, with no barrier, in a third such run, and in no other. In those three its own O, and its N except on a nitride, are crowded as its other fragments are. No other solid has a surface of its own, so the model can miss the growth of an oxide that ends a real window. The cycles ended sooner only where they repeated exactly, or were very slow to integrate. Any others are marked as still changing if their deposit varied by over 5% plus 0.005 atoms a nm² in the last 30, unless they swing. A swing's mean can depend on the time steps. The metal and each calculated compound of the film's two elements can grow, with no barrier to nucleation or to mixing, though a bare metal atom reaches a compound only through its pure solid, and one atomic layer of the earlier film can react in each cycle, or in the whole of a reactant's run by itself. Many windows rest on that depth. Bare foreign adatoms that are under 1e-20 a site name no solid, unless the face also holds islands of them, or bare carbon chains.", "crowding": "A fragment's binding weakens as in DFT's layers of it, or of one with the same two or more atoms other than H, and steeply beyond the densest, which a small cell can make too sharp for a large ligand. Any other, and NH3, is raised by the layer's spreading pressure times its van der Waals footprint, and if it's volatile by at most its binding. Any attraction in DFT's layers is left out, unless single atoms gather into islands. A gas with a calculated vapour pressure counts as volatile above 1e-4 Pa, a sharp switch that can itself start or stop the growth. Only this cycle's own layers lend their curves, so another cycle on this face may crowd the same fragment differently. A molecule that may lie on top of the layer takes almost no room, so one that evaporates slowly can pile up past a layer. A metal complex's saddle is raised as its reactants are, and any other by the mean of its two sides. There are no hydrogen bonds between unlike species, so NH3 and H2O are hindered too much. In 5678 of our rev-vdW-DF2 calculations of a fragment or a saddle in a layer of another, made after this rule was chosen, the mean rise was 0.52 eV, and 0.80 eV by this rule, whose mean error was 0.50 eV (77% of the rises' mean size). 40% of those layers were of O, CO, Cl or F, and 75% on pure metals. A full layer can jam, since a step's products need their whole size in it, which can give a false lack of growth. Growth can be very sensitive to those sizes: making one residue 7% smaller cut one cycle's a hundredfold, and giving fragments that differ only in H their own sizes, in place of one, moved some onsets by over 200 K, in several functionals alike. The model also assumes that H crowds only H, that bare metal atoms crowd only each other, that a co-reactant's own O, N, halogen, Si, B, Al or Zn species crowd only each other (but for O beside a halide or oxide precursor), and that all the rest crowd each other. In DFT's layers those groups do crowd each other. The assumption stands in for a real layer's defects and for reactions on top of it, so the groups' amounts can add up to more than a real face holds. One further run has a single group. Where a layer was calculated in two cells, and its lone fragment binds more strongly in the wider one than in the narrower, that gain is left out, as is any smaller repulsion."}, "checks_against_measurements": ["This model missed our pass mark against published processes (70% of each outcome right, and temperatures within 50 K, better than guessing their median and 75% in order). So did an earlier version, whose cases guided its changes. It ran at its own doses, on flat faces, and is fitted to no case, but wasn't built blind to any. Growth counted, self-limited or not, at any temperature that the paper tried, unless one foreign solid stayed favoured. The figures are rev-vdW-DF2's. Its new cases are too few for a pass. Of 6 processes that grew the metal, it grew it in 3, but all of those are just old cases with one more dose. In 6 that grew an oxide or a nitride, it grew no metal, but nothing else either. For 7 precursors, its temperatures of decomposition were a mean 219 K from the published ones (42% of the absolute temperature; +162 K with its sign), or 120 K (23%; +40 K) if their carbon can become graphite, against 85 K for guessing their median. Many of the published ones are only upper bounds, and one is disputed. On the old cases, which are no test of the changes, it grew the metal in 19 of the 24 that did (RPBE in 4, and rev-vdW-DF2 in 2 if every adsorbate crowds every other), and wrongly in 3 of the 11 that didn't. It was off by 78 K (16%; +58 K) in 18 lowest reported temperatures of growth, against 47 K for guessing, and by 267 K (50%; +255 K) in 8 of decomposition, or 126 K (24%; +37 K) with graphite, against 86 K. Temperatures outside 50 to 650 °C count as those ends, and without graphite 9 of the 15 precursors didn't decompose below 650 °C. Most of the processes that grew the metal burn the ligands of Ru, Rh or Ir, and none confirms the model's growth from a chloride, or of a silicide or an aluminide.", "Against the tabulated enthalpies of 26 whole reactions of 12 precursors (halides, carbonyls and RuO₄), for each molecule of precursor, the mean absolute error was 1.57 eV (47% of the mean size) in rev-vdW-DF2, 1.59 (47%) in r²SCAN+rVV10, 1.94 (57%) in optB88-vdW and 1.76 (52%) in RPBE. Every one was too far uphill in every method, so the methods' spread doesn't show this error. VASP repeated three of them in all but RPBE, and was a further 0.05 to 0.36 eV uphill (2% to 13% of the error). In rev-vdW-DF2, 93 differences between them of over 0.3 eV (5.1 on average) were 15% off, and 95% had the right sign. So rev-vdW-DF2 missed our pass mark (0.5 eV and 15%). For 3 that burn two precursors' ligands, the mean absolute error was 5.53 eV (8.9% of the mean size) in rev-vdW-DF2, 4.46 (7.1%) in r²SCAN+rVV10, 5.67 (9.1%) in optB88-vdW and 4.88 (7.8%) in RPBE. So rev-vdW-DF2 missed our pass mark (the same).", "Against 15 barriers of small molecules on Ru, Rh, Ir and NiAl, derived from measurements (three are those of functionals that match molecular beams, one of them RPBE), the mean absolute error was 0.41 eV (46% of the mean size) in rev-vdW-DF2, 0.50 (55%) in r²SCAN+rVV10, 0.35 (39%) in optB88-vdW and 0.16 (18%) in RPBE. On average rev-vdW-DF2 put the 7 from the gas 0.56 eV (77%) too low, the 5 splittings on the surface 0.29 eV (31%) too low and the 3 recombinations 0.28 eV (22%) too high. In rev-vdW-DF2, 29 differences between them of over 0.2 eV (0.87 on average) were 58% off, and 86% had the right sign. So rev-vdW-DF2 missed our pass mark (0.2 eV and 25%, with differences under 50% off and 85% right in sign). RPBE met it. Trends between faces are barely tested. No measured case had a halogen, a precursor or a large ligand, or was on Mo or a silicide.", "Against 9 binding energies of H, O and small molecules on Ru, Rh and Ir, derived from measurements, the mean absolute error was 0.33 eV (29% of the mean size) in rev-vdW-DF2, 0.49 (43%) in r²SCAN+rVV10, 0.33 (29%) in optB88-vdW and 0.29 (25%) in RPBE. In rev-vdW-DF2, all of them were too strong. RPBE's error is mostly that of NH₃ and two alkanes, which it binds too weakly or not at all. In rev-vdW-DF2, 7 differences between them of over 0.2 eV (0.61 on average) were 25% off, and 100% had the right sign. So rev-vdW-DF2 missed our pass mark (0.2 eV and 25%, with differences under 50% off and 85% right in sign). Trends between faces are barely tested. No measured case had a halogen, a precursor or a large ligand, or was on Mo or a compound."], "this_network": {"fragments": 75, "steps": {"with a saddle": 104, "with no saddle on their lowest proposed path": 4, "with an estimated top": 1, "dropped, since a fragment of theirs falls apart by itself": 1}, "layers": 14}, "how_steps_are_given": "Each functional's list is the reaction energy and the barrier (electronic, in eV), and log10 of the rate constant per second at 200, 300 and 400 °C. All are for the bare face, and count from reactants that lie apart, so crowding changes them. A rate is the constant times each reactant's coverage, and a landing's is for one site at its dose's pressure. The bonds and the prefactor are rev-vdW-DF2's, and the prefactor goes with the electronic barrier at 300 °C. The lists of fastest steps rank only scissions, chosen transfers and desorption, and not additions or most other reverse steps, which may be faster.", "cycle": {"simulation": "rev-vdW-DF2's at 400 °C", "outcome": "etching, with solid Sc2O3 favoured; a dose converts or removes nearly all of the main solid within reach, so the amounts may depend on that assumed depth", "route": "A closed route for one unit of film, which doesn't run at any useful rate. It's pieced together from the commonest steps in any of that simulation's cycles, with a preference for taking up a co-reactant and for ordinary by-products.", "net": {"reaction": "Sc(acac)3(g) + 3 [AlI3]2(g) + 6 H2(g) → Al3Sc(s) + 3 Al(acac)I2(g) + 12 HI(g)", "electronic energy, and free energy at 200, 300 and 400 °C with each gas at 1 bar, in eV": {"rev-vdW-DF2": [11.56, 7.58, 6.84, 6.12], "r²SCAN+rVV10": [12.2, 8.22, 7.48, 6.76], "optB88-vdW": [12.51, 8.52, 7.79, 7.07], "RPBE": [10.72, 6.74, 6.0, 5.28]}, "agreement": "The functionals agree on the sign at 300 °C, where they differ by up to 1.79 eV, or 25% of its mean size.", "by_other_methods": {"about": "Enthalpy at 298 K, partly from measurement. The gases and the solid's free atoms are in each method, in Gaussians, with rev-vdW-DF2's vibrations. The atoms condense by their elements' measured enthalpies of sublimation (CRC Handbook, 2000), and a compound forms from its elements in rev-vdW-DF2. It has no spin–orbit coupling, whose lowering of a heavy atom would put deposition further downhill. No rate or simulation uses it. Against the tabulated enthalpies of 12 reductions of gaseous halides and oxides by H₂, the mean absolute error was 0.46 eV (20% of the mean size) in ωB97M-V, 0.55 (23%) in ωB97M(2) and 0.35 (15%) in CCSD(T). So ωB97M-V missed our pass mark (0.5 eV and 15%). On the 26 reactions by which the slabs' methods were checked, the mean absolute error was 0.72 eV (21% of the mean size) in ωB97M-V, 0.85 (25%) in ωB97M(2) and 0.32 (9.4%) in CCSD(T). On the 3 that burn ligands, the mean absolute error was 1.68 eV (2.7% of the mean size) in ωB97M-V, 1.68 (2.7%) in ωB97M(2) and 0.32 (2.1%) in CCSD(T) (on the 1 that gave a value). No scored case had Rh or Ir.", "enthalpy_at_25_°C_eV": {"ωB97M-V": 11.72, "ωB97M(2)": 12.2}}}, "doses": [{"dose": "Sc(acac)3", "sum": "5 Al3Sc(s) + Sc(acac)3(g) → 6 ScAl2(s) + 3 Al(acac)*", "steps": [{"step": "Sc(acac)3(g) → Sc(acac)3*", "rev-vdW-DF2": [-2.92, 0.0, 3.6, 3.6, 3.6], "r²SCAN+rVV10": [-3.1, 0.0, 3.6, 3.6, 3.6], "optB88-vdW": [-3.14, 0.0, 3.6, 3.6, 3.6], "RPBE": [0.71, 0.71, -13.2, -11.9, -10.9]}, {"step": "Sc(acac)3* → Sc(acac)2* + acac*", "note": "Its top is the highest of several saddles.", "rev-vdW-DF2": [0.02, 0.54, 7.2, 8.2, 8.9], "r²SCAN+rVV10": [0.1, 0.72, 5.4, 6.7, 7.6], "optB88-vdW": [0.08, 0.58, 6.9, 7.9, 8.7], "RPBE": [0.12, 0.24, 10.4, 10.9, 11.2], "bonds_at_the_saddle": "Sc–O 3.33 Å", "log10_prefactor": 13.0}, {"step": "Sc(acac)2* → Sc(acac)* + acac*", "rev-vdW-DF2": [0.62, 0.76, 5.5, 7.0, 8.0], "r²SCAN+rVV10": [0.66, 0.83, 4.8, 6.4, 7.5], "optB88-vdW": [0.67, 0.76, 5.5, 7.0, 8.0], "RPBE": [-0.34, 0.06, 13.0, 13.1, 13.1], "bonds_at_the_saddle": "Sc–C 3.26 Å", "log10_prefactor": 13.7}, {"step": "Sc(acac)* → Sc* + acac*", "rev-vdW-DF2": [1.34, 1.82, -6.4, -3.1, -0.8], "r²SCAN+rVV10": [1.44, 2.01, -8.4, -4.8, -2.2], "optB88-vdW": [1.34, 1.81, -6.2, -3.0, -0.6], "RPBE": [1.9, 2.52, -13.9, -9.2, -6.0], "bonds_at_the_saddle": "Sc–C 3.76 Å", "log10_prefactor": 12.9}, {"step": "Sc* → Sc(s)", "reaction_energy_eV": {"rev-vdW-DF2": -0.43, "r²SCAN+rVV10": -0.4, "optB88-vdW": -0.45, "RPBE": -0.41}}, {"step": "Al3Sc(s) → ScAl2(s) + Al*", "times": "5", "reaction_energy_eV": {"rev-vdW-DF2": 0.48, "r²SCAN+rVV10": 0.39, "optB88-vdW": 0.41, "RPBE": 0.42}}, {"step": "Al* + acac* → Al(acac)*", "times": "3", "note": "Its top is the highest of several saddles.", "rev-vdW-DF2": [0.1, 0.86, 3.0, 4.5, 5.6], "r²SCAN+rVV10": [0.09, 1.14, 0.0, 2.1, 3.5], "optB88-vdW": [0.13, 0.85, 3.1, 4.6, 5.7], "RPBE": [-0.4, 1.3, -1.6, 0.7, 2.4], "bonds_at_the_saddle": "Al–C 3.24 Å", "log10_prefactor": 12.1}, {"step": "Sc(s) + Al* → ScAl(s)", "reaction_energy_eV": {"rev-vdW-DF2": -1.0, "r²SCAN+rVV10": -1.02, "optB88-vdW": -0.94, "RPBE": -0.97}}, {"step": "ScAl(s) + Al* → ScAl2(s)", "reaction_energy_eV": {"rev-vdW-DF2": -0.59, "r²SCAN+rVV10": -0.7, "optB88-vdW": -0.53, "RPBE": -0.67}}]}, {"dose": "AlI3", "sum": "6 ScAl2(s) + 3 Al(acac)* + 3 [AlI3]2(g) → 6 Al3Sc(s) + 3 Al(acac)I2(g) + 12 I*", "steps": [{"step": "[AlI3]2(g) → 2 AlI3*", "times": "3", "rev-vdW-DF2": [-4.04, 0.0, 3.1, 1.4, 0.2], "r²SCAN+rVV10": [-3.93, 0.0, 4.0, 2.5, 1.1], "optB88-vdW": [-4.05, 0.0, 3.4, 1.7, 0.4], "RPBE": [-1.91, 0.0, -0.9, -1.9, -2.6]}, {"step": "AlI3* → AlI2* + I*", "times": "6", "rev-vdW-DF2": [-0.07, 0.19, 10.4, 10.7, 11.0], "r²SCAN+rVV10": [-0.09, 0.18, 10.4, 10.8, 11.0], "optB88-vdW": [-0.05, 0.2, 10.3, 10.6, 10.9], "RPBE": [-0.08, 0.14, 10.9, 11.1, 11.3], "bonds_at_the_saddle": "Al–I 3.14 Å", "log10_prefactor": 12.4}, {"step": "AlI2* → AlI* + I*", "times": "6", "rev-vdW-DF2": [-0.18, 0.08, 11.6, 11.7, 11.8], "r²SCAN+rVV10": [-0.33, 0.04, 12.0, 12.1, 12.1], "optB88-vdW": [-0.16, 0.09, 11.5, 11.7, 11.8], "RPBE": [-0.38, 0.0, 13.0, 13.0, 12.9], "bonds_at_the_saddle": "Al–I 3.06 Å", "log10_prefactor": 12.4}, {"step": "AlI* → Al* + I*", "times": "6", "rev-vdW-DF2": [-0.26, 0.03, 12.3, 12.3, 12.3], "r²SCAN+rVV10": [-0.19, 0.21, 10.3, 10.7, 11.0], "optB88-vdW": [-0.24, 0.02, 12.4, 12.4, 12.4], "RPBE": [0.08, 0.33, 9.0, 9.6, 10.0], "bonds_at_the_saddle": "Al–I 3.23 Å", "log10_prefactor": 12.5}, {"step": "Al(acac)* + I* → Al(acac)I*", "times": "3", "rev-vdW-DF2": [-0.14, 0.17, 10.3, 10.7, 10.9], "r²SCAN+rVV10": [-0.17, 0.2, 10.0, 10.4, 10.7], "optB88-vdW": [-0.25, 0.14, 10.6, 10.9, 11.1], "RPBE": [0.57, 0.57, 5.6, 6.7, 7.5], "bonds_at_the_saddle": "Al–I 3.14 Å", "log10_prefactor": 12.2}, {"step": "Al(acac)I* + I* → Al(acac)I2*", "times": "3", "rev-vdW-DF2": [0.05, 0.2, 10.3, 10.7, 10.9], "r²SCAN+rVV10": [0.11, 0.29, 9.4, 9.9, 10.3], "optB88-vdW": [0.03, 0.19, 10.4, 10.8, 11.0], "RPBE": [0.15, 0.3, 9.3, 9.9, 10.3], "bonds_at_the_saddle": "Al–I 3.45 Å", "log10_prefactor": 12.5}, {"step": "Al(acac)I2* → Al(acac)I2(g)", "times": "3", "rev-vdW-DF2": [2.33, 2.33, -5.0, -0.8, 2.1], "r²SCAN+rVV10": [2.29, 2.29, -4.7, -0.5, 2.4], "optB88-vdW": [2.44, 2.44, -6.3, -1.8, 1.3], "RPBE": [0.06, 0.06, 13.0, 13.1, 13.1], "log10_prefactor": 19.6}, {"step": "ScAl2(s) + Al* → Al3Sc(s)", "times": "6", "reaction_energy_eV": {"rev-vdW-DF2": -0.48, "r²SCAN+rVV10": -0.39, "optB88-vdW": -0.41, "RPBE": -0.42}}]}, {"dose": "H2", "sum": "6 H2(g) + 12 I* → 12 HI(g)", "steps": [{"step": "H2(g) → H2*", "times": "6", "rev-vdW-DF2": [-0.28, 0.0, 5.8, 5.7, 5.7], "r²SCAN+rVV10": [-0.3, 0.0, 5.8, 5.7, 5.7], "optB88-vdW": [-0.27, 0.0, 5.8, 5.7, 5.7], "RPBE": [-0.09, 0.0, 4.9, 5.0, 5.1]}, {"step": "H2* → 2 H*", "times": "6", "note": "Its top is the highest of several saddles.", "rev-vdW-DF2": [-0.59, 0.46, 8.2, 8.9, 9.3], "r²SCAN+rVV10": [-0.71, 0.43, 8.6, 9.2, 9.6], "optB88-vdW": [-0.6, 0.5, 7.8, 8.5, 9.1], "RPBE": [-0.52, 0.52, 7.7, 8.4, 8.9], "bonds_at_the_saddle": "H–H 1.01 Å", "log10_prefactor": 12.9}, {"step": "H* + I* → HI*", "times": "12", "rev-vdW-DF2": [1.83, 1.94, -6.6, -3.0, -0.5], "r²SCAN+rVV10": [1.99, 2.08, -8.1, -4.2, -1.5], "optB88-vdW": [1.85, 1.96, -6.9, -3.2, -0.6], "RPBE": [1.68, 1.77, -4.9, -1.6, 0.8], "bonds_at_the_saddle": "I–H 1.65 Å", "log10_prefactor": 14.0}, {"step": "HI* → HI(g)", "times": "12", "rev-vdW-DF2": [0.53, 0.53, 9.3, 10.1, 10.7], "r²SCAN+rVV10": [0.53, 0.53, 9.4, 10.2, 10.8], "optB88-vdW": [0.56, 0.56, 9.0, 9.9, 10.5], "RPBE": [0.1, 0.1, 13.0, 13.1, 13.1], "log10_prefactor": 14.8}]}]}, "competing_reactions": {"fastest_steps_of_each_reactant_and_ligand": {"Sc(acac)3*": [{"step": "Sc(acac)3* → Sc(acac)2* + acac*", "values": "as above"}, {"step": "Sc(acac)3* → Sc(CH3C(O)CHC(CH2)O)(acac)2* + H*", "rev-vdW-DF2": [-0.19, 0.7, 5.9, 6.9, 7.6], "r²SCAN+rVV10": [-0.2, 0.69, 6.0, 7.0, 7.7], "optB88-vdW": [-0.16, 0.7, 5.8, 6.8, 7.6], "RPBE": [0.25, 1.12, 1.3, 3.1, 4.4], "bonds_at_the_saddle": "C–H 1.56 Å", "log10_prefactor": 13.0}, {"step": "Sc(acac)3* → Sc(acac)3(g)", "rev-vdW-DF2": [2.92, 2.92, -8.9, -3.4, 0.4], "r²SCAN+rVV10": [3.1, 3.1, -10.8, -5.0, -1.0], "optB88-vdW": [3.14, 3.14, -11.2, -5.3, -1.2], "RPBE": [-0.71, 0.0, 13.0, 13.1, 13.1], "log10_prefactor": 22.3}], "AlI3*": [{"step": "AlI3* → AlI2* + I*", "values": "as above"}, {"step": "AlI3* → AlI3(g)", "rev-vdW-DF2": [2.52, 2.52, -9.4, -4.9, -1.7], "r²SCAN+rVV10": [2.53, 2.53, -9.5, -5.0, -1.8], "optB88-vdW": [2.54, 2.54, -9.6, -5.0, -1.9], "RPBE": [1.27, 1.27, 4.0, 6.1, 7.6], "log10_prefactor": 17.3}], "H2*": [{"step": "H2* → H2(g)", "rev-vdW-DF2": [0.28, 0.28, 11.8, 12.1, 12.3], "r²SCAN+rVV10": [0.3, 0.3, 11.5, 11.9, 12.2], "optB88-vdW": [0.27, 0.27, 11.9, 12.2, 12.4], "RPBE": [0.09, 0.09, 13.0, 13.1, 13.1], "log10_prefactor": 14.6}, {"step": "H2* → 2 H*", "values": "as above"}], "acac*": [{"step": "acac* → CH3CCHC(CH3)O* + O*", "rev-vdW-DF2": [-1.69, 0.28, 9.7, 10.2, 10.5], "r²SCAN+rVV10": [-1.82, 0.28, 9.8, 10.2, 10.5], "optB88-vdW": [-1.75, 0.25, 10.0, 10.4, 10.7], "RPBE": [-1.32, 0.64, 5.9, 7.0, 7.8], "bonds_at_the_saddle": "C–O 1.76 Å", "log10_prefactor": 12.6}, {"step": "acac* → CH3C(O)CHC(CH2)O* + H*", "rev-vdW-DF2": [-0.06, 0.77, 5.8, 7.0, 7.8], "r²SCAN+rVV10": [-0.15, 0.78, 5.7, 6.9, 7.7], "optB88-vdW": [-0.1, 0.81, 5.5, 6.7, 7.5], "RPBE": [0.2, 1.09, 2.4, 4.2, 5.4], "bonds_at_the_saddle": "C–H 1.53 Å", "log10_prefactor": 13.8}]}, "the_precursor_alone": {"about": "One dose and purge of the precursor on the clean face at 400 °C, in rev-vdW-DF2's simulation.", "gases_given_off_less_taken_up_per_nm2": {"H2(g)": 6.0, "Sc(acac)3(g)": -0.8, "CH3CCH(g)": 0.45, "C2H2(g)": 0.23, "CH3C(O)CHCCH2(g)": 0.0056}, "left_on_each_nm2": {"O*": 4.0, "C2*": 3.9, "C*": 0.48, "Sc(acac)*": 0.26, "Al*": 0.13, "Al(acac)*": 0.077}, "one_of_its_routes": "Sc(acac)3(g) → Sc(acac)* + 2 CH3CCH(g) + 3 H2(g) + 2 C2* + 4 O*", "steps": [{"step": "Sc(acac)3(g) → Sc(acac)3*", "values": "as above"}, {"step": "Sc(acac)3* → Sc(acac)2* + acac*", "values": "as above"}, {"step": "Sc(acac)2* → Sc(acac)* + acac*", "values": "as above"}, {"step": "acac* → CH3CCHC(CH3)O* + O*", "times": "2", "values": "as above"}, {"step": "CH3CCHC(CH3)O* → CH3CCHCCH3* + O*", "times": "2", "rev-vdW-DF2": [-1.7, 0.58, 7.4, 8.4, 9.1], "r²SCAN+rVV10": [-1.81, 0.58, 7.4, 8.4, 9.1], "optB88-vdW": [-1.76, 0.55, 7.7, 8.7, 9.3], "RPBE": [-1.49, 0.68, 6.3, 7.5, 8.4], "bonds_at_the_saddle": "C–O 1.81 Å", "log10_prefactor": 13.5}, {"step": "CH3CCHCCH3* → CH3CCHCCH2* + H*", "times": "2", "rev-vdW-DF2": [0.43, 0.95, 4.1, 5.6, 6.7], "r²SCAN+rVV10": [0.46, 1.02, 3.3, 4.9, 6.1], "optB88-vdW": [0.4, 0.95, 4.0, 5.6, 6.6], "RPBE": [0.52, 1.03, 3.2, 4.9, 6.1], "bonds_at_the_saddle": "C–H 1.73 Å", "log10_prefactor": 13.9}, {"step": "CH3CCHCCH2* → CH2CCHCCH2* + H*", "times": "2", "rev-vdW-DF2": [0.25, 0.86, 5.3, 6.6, 7.6], "r²SCAN+rVV10": [0.2, 0.91, 4.8, 6.2, 7.2], "optB88-vdW": [0.24, 0.88, 5.0, 6.4, 7.4], "RPBE": [0.31, 0.92, 4.6, 6.1, 7.1], "bonds_at_the_saddle": "C–H 1.65 Å", "log10_prefactor": 14.2}, {"step": "CH2CCHCCH2* → CH2CCH* + CH2C*", "times": "2", "rev-vdW-DF2": [0.2, 1.09, 2.6, 4.6, 5.9], "r²SCAN+rVV10": [0.21, 1.2, 1.5, 3.7, 5.2], "optB88-vdW": [0.11, 1.05, 3.1, 5.0, 6.3], "RPBE": [0.19, 1.18, 1.8, 3.9, 5.3], "bonds_at_the_saddle": "C–C 2.13 Å", "log10_prefactor": 14.2}, {"step": "CH2C* → CHC* + H*", "times": "2", "rev-vdW-DF2": [0.2, 1.01, 3.8, 5.5, 6.6], "r²SCAN+rVV10": [0.03, 1.01, 3.8, 5.4, 6.6], "optB88-vdW": [0.19, 1.06, 3.3, 5.0, 6.2], "RPBE": [0.46, 1.13, 2.6, 4.4, 5.7], "bonds_at_the_saddle": "C–H 1.57 Å", "log10_prefactor": 14.4}, {"step": "CHC* → C2* + H*", "times": "2", "rev-vdW-DF2": [-0.21, 0.88, 5.0, 6.4, 7.5], "r²SCAN+rVV10": [-0.19, 1.01, 3.7, 5.4, 6.5], "optB88-vdW": [-0.26, 0.89, 4.9, 6.4, 7.4], "RPBE": [-0.07, 0.99, 3.9, 5.5, 6.7], "bonds_at_the_saddle": "C–H 1.58 Å", "log10_prefactor": 14.2}, {"step": "CH2CCH* + H* → CH3CCH*", "times": "2", "rev-vdW-DF2": [-0.27, 0.73, 5.5, 6.9, 7.8], "r²SCAN+rVV10": [-0.25, 0.82, 4.6, 6.1, 7.2], "optB88-vdW": [-0.28, 0.76, 5.2, 6.6, 7.6], "RPBE": [-0.5, 0.7, 5.8, 7.1, 8.0], "bonds_at_the_saddle": "C–H 1.71 Å", "log10_prefactor": 13.3}, {"step": "CH3CCH* → CH3CCH(g)", "times": "2", "rev-vdW-DF2": [2.22, 2.22, -5.9, -1.9, 0.8], "r²SCAN+rVV10": [2.37, 2.37, -7.5, -3.2, -0.3], "optB88-vdW": [2.24, 2.24, -6.1, -2.1, 0.7], "RPBE": [1.42, 1.42, 2.5, 5.1, 6.8], "log10_prefactor": 17.6}, {"step": "2 H* → H2*", "times": "3", "note": "Its top is the highest of several saddles.", "rev-vdW-DF2": [0.59, 1.05, 2.3, 4.3, 5.6], "r²SCAN+rVV10": [0.71, 1.14, 1.3, 3.5, 4.9], "optB88-vdW": [0.6, 1.1, 1.8, 3.8, 5.2], "RPBE": [0.52, 1.03, 2.5, 4.4, 5.8], "bonds_at_the_saddle": "H–H 1.01 Å", "log10_prefactor": 13.5}, {"step": "H2* → H2(g)", "times": "3", "values": "as above"}]}, "by_thermodynamics": {"about": "Each reactant's most favourable overall reaction by itself or with the film, whatever its rate, among the calculated solids and this network's gases, by rev-vdW-DF2's free energy at 300 °C.", "Sc(acac)3": {"reaction": "20/3 Al3Sc(s) + Sc(acac)3(g) → 5 Al4C3(s) + 2 Sc2O3(s) + 11/3 ScH2(s) + 41/6 H2(g)", "electronic energy, and free energy at 200, 300 and 400 °C with each gas at 1 bar, in eV": {"rev-vdW-DF2": [-19.54, -23.54, -23.83, -24.15], "r²SCAN+rVV10": [-22.09, -26.09, -26.38, -26.7], "optB88-vdW": [-23.13, -27.12, -27.42, -27.74], "RPBE": [-10.64, -14.64, -14.93, -15.25]}, "agreement": "The functionals agree on the sign at 300 °C, where they differ by up to 12.49 eV, or 54% of its mean size."}, "AlI3": {"reaction": "Al3Sc(s) + AlI3(g) → ScI3(s) + 4 Al(s)", "electronic energy, and free energy at 200, 300 and 400 °C with each gas at 1 bar, in eV": {"rev-vdW-DF2": [-1.68, -0.82, -0.65, -0.49], "r²SCAN+rVV10": [-2.0, -1.14, -0.98, -0.82], "optB88-vdW": [-1.82, -0.96, -0.79, -0.63], "RPBE": [-0.49, 0.37, 0.53, 0.69]}, "agreement": "The functionals disagree on the sign at 300 °C, where they differ by up to 1.51 eV, or 205% of its mean size."}, "H2": "none"}, "decomposition_in_the_gas": {"method": "Single points in Gaussian bases in our DFT code, on PBE0-D3(BJ) structures, for the single steps that a search with the learned potential OrbMol-v2 found likeliest. Saddles have transition-state theory's rates, and bonds that break without one a ceiling, from rejoining at every collision. The rates are for 10 Pa of the vapour in 100 Pa of N2, and are forward ones alone, so less is lost where the products rejoin. Surfaces, chains and routes of several steps aren't counted, and can be far faster. Against 5 measured rates of silanes' and aluminium alkyls' eliminations at high pressure, the rates were off by a mean factor of 18.1 in ωB97M-V, 19.8 in PBE0-D3(BJ) and 86.0 in r²SCAN-D4. As free-energy barriers, in ωB97M-V, 8 differences between them of over 0.2 eV (0.68 on average) were 29% off, and 100% had the right sign. So ωB97M-V missed our pass mark (tenfold, with differences under 50% off and 85% right in sign). No transition metal's rate was checked, nor the slowing at low pressure. These rates aren't in the simulation.", "Sc(acac)3": {"fastest_at_400_°C": "Sc(acac)3 → Sc(CH3C(O)CHC(CH2)O)(acac) + Hacac", "log10 of a ceiling on the calculated channels' forward rate per second at 200, 300 and 400 °C": {"ωB97M-V": [-12.7, -7.0, -3.0], "PBE0-D3(BJ)": [-10.7, -5.3, -1.6], "r²SCAN-D4": [-11.4, -6.0, -2.1], "ωB97M(2)": [-13.0, -7.3, -3.2]}}, "AlI3": {"fastest_at_400_°C": "AlI3 → AlI2 + I", "log10 of a ceiling on the calculated channels' forward rate per second at 200, 300 and 400 °C": {"ωB97M-V": [-21.0, -15.3, -11.3], "PBE0-D3(BJ)": [-20.9, -15.2, -11.2], "r²SCAN-D4": [-20.4, -14.8, -10.9], "ωB97M(2)": [-22.0, -16.1, -12.0], "CCSD(T)": [-21.9, -16.1, -12.0]}, "notes_on_the_results": {"doubts": ["The splitting of Al2I6 isn't counted as decomposition. In ωB97M-V, 14.1% of the formula units in 10 Pa are single AlI3 at 100 °C, and 100% at 400 °C. The total lacks their reactions with each other, and the oligomers' own channels."]}}, "H2": {"fastest_at_400_°C": "H2 → 2 H", "log10 of a ceiling on the calculated channels' forward rate per second at 200, 300 and 400 °C": {"ωB97M-V": [-39.8, -31.6, -25.8], "PBE0-D3(BJ)": [-38.0, -30.1, -24.5], "r²SCAN-D4": [-39.4, -31.3, -25.6], "ωB97M(2)": [-39.8, -31.6, -25.8], "CCSD(T)": [-40.2, -31.9, -26.1]}}}}, "simulated_growth": {"about": "Simulated every 25 °C. Growth is the metal's atoms a nm² in the last cycle, and counts from 0.15. It's unlimited, as in chemical vapour deposition, if it's over 30 or if a dose of the precursor by itself still deposits over a quarter as much after 200 to 1,900 s of it, on the shared steps, which lack any traps or routes that this cycle's add. That deposit may then still be changing, by tenfold or more. What one reactant deposits otherwise is named at about that share, and etching is a net loss of the metal. Such rates assume an endless supply of gas. Self-limited growth needn't be saturated, since the cycle may clear the residues that stop a reactant by itself. A window is where growth is self-limited, the metal's share of the deposit is within 9 at.% of the film's, the precursor doesn't go on depositing with its residues, and no foreign solid is named. One is named only if it's favoured at the end of every dose (in unlimited growth, of the precursor's), among the elements and the incomplete set of compounds, nearly all binary, that were calculated. The face also has to hold over one atom a nm² of each of its foreign elements, even if only in whole ligands, so a solid may be favoured within a window too. Of several, the one that gains most for each of its atoms is named, though another may be more stable. All four functionals put every checked deposition from a halide, a carbonyl or RuO4 too far uphill, by about half of its enthalpy's mean size, so a lack of growth, or etching, may be false even where they agree.", "doubt": "The precursor's carbon has no sink in the model's main runs, so any that stays shuts the face, and limits the growth by assumption. A lack of deposition by the precursor alone, or a window's upper end, is therefore no sign that it's stable. In the other limit, if its carbon can also become graphite with no barrier, which may be too easy, the precursor alone still stops up to 650 °C in rev-vdW-DF2. Other residues, or fragments that don't reach bare C, can still shut the face, so that is no sign of stability either. ScI3 leaves as fast as its vapour pressure in the model allows at 250 to 300 °C in rev-vdW-DF2; 300 to 375 °C in optB88-vdW. That rate is an upper bound, and the pressure can be several powers of ten off, so any etching, onset or end of growth there is unsure. In rev-vdW-DF2 at 325 to 400 °C a dose converts or removes nearly all of the main solid in the one layer within reach, so with a deeper reach it might go on. Near or below the simulated amounts of O*, DFT's layers rebuild the face or react, so their saturation is unsure, and a real face may go on reacting.", "rev-vdW-DF2": {"outcomes": {"50 to 175 °C": "no growth of Al3Sc, with solid Sc2O3 favoured", "200 to 225 °C": "no growth of Al3Sc, with solid C favoured", "250 °C": "no growth of Al3Sc, with solid Sc2O3 favoured", "275 °C": "etching, with solid Sc2O3 favoured", "300 °C": "etching, with solid C favoured", "325 °C": "etching, with solid C favoured; a dose converts or removes nearly all of the main solid within reach, so the amounts may depend on that assumed depth", "350 to 425 °C": "etching, with solid Sc2O3 favoured; a dose converts or removes nearly all of the main solid within reach, so the amounts may depend on that assumed depth", "450 to 650 °C": "etching; a dose converts or removes nearly all of the main solid within reach, so the amounts may depend on that assumed depth"}, "°C": [100, 150, 200, 250, 300, 350, 400], "Sc in a cycle": [0, 0, -0.0057, -0.045, -1.3, -3.8, -3.8], "Al in a cycle": [0, 0, -0.017, -0.14, -4.0, -11, -11], "Sc from the precursor alone, with no sink for its carbon": [0, 0, 0, 0, 0, 0, 0], "Sc from the precursor alone, if its residues can form solids, and its carbon graphite, with no barrier": [0, 0, 0, 0, 0, 0.016, 0.012], "still_changing_in_the_last_cycle": "225 °C", "C left in broken ligands by its first dose": [8.2, 8.1, 6.8, 6.8, 6.9, 7.2, 8.4], "at_250_°C_where_the_cycles_give_no_growth": {"left_on_each_nm2": {"O*": 5.2, "ScI3*": 2.2, "Sc(CH3C(O)CHC(CH2)O)*": 1.2, "Al*": 0.29}}}, "r²SCAN+rVV10": {"outcomes": {"50 to 175 °C": "no growth of Al3Sc, with solid Sc2O3 favoured", "200 to 350 °C": "no growth of Al3Sc, with solid C favoured", "375 °C": "etching, with solid C favoured", "400 to 425 °C": "etching, with solid Sc2O3 favoured", "450 °C": "etching, with solid Al2O3 favoured; a dose converts or removes nearly all of the main solid within reach, so the amounts may depend on that assumed depth", "475 to 650 °C": "etching; a dose converts or removes nearly all of the main solid within reach, so the amounts may depend on that assumed depth"}, "°C": [100, 150, 200, 250, 300, 350, 400], "Sc in a cycle": [0, 0, 0, 0, 0, -0.044, -0.57], "Al in a cycle": [0, 0, 0, -0.01, -0.011, -0.13, -1.7], "Sc from the precursor alone, with no sink for its carbon": [0, 0, 0, 0, 0, 0, 0.0094], "Sc from the precursor alone, if its residues can form solids, and its carbon graphite, with no barrier": [0, 0, 0, 0, 0, 0, 0.017], "C left in broken ligands by its first dose": [8.2, 8.1, 7.8, 6.7, 6.7, 6.8, 7.1], "at_350_°C_where_the_cycles_give_no_growth": {"left_on_each_nm2": {"O*": 6.7, "Al*": 5.7, "I*": 3.3, "Sc(CH3C(O)CHC(CH2)O)*": 0.98}}}, "optB88-vdW": {"outcomes": {"50 to 300 °C": "no growth of Al3Sc, with solid Sc2O3 favoured", "325 °C": "etching, with solid Sc2O3 favoured", "350 °C": "etching, with solid Sc2O3 favoured; a dose converts or removes nearly all of the main solid within reach, so the amounts may depend on that assumed depth", "375 to 450 °C": "etching, with solid C favoured; a dose converts or removes nearly all of the main solid within reach, so the amounts may depend on that assumed depth", "475 to 650 °C": "etching; a dose converts or removes nearly all of the main solid within reach, so the amounts may depend on that assumed depth"}, "°C": [100, 150, 200, 250, 300, 350, 400], "Sc in a cycle": [0, 0, -0.015, 0, -0.043, -1.7, -3.8], "Al in a cycle": [0, -0.014, -0.053, -0.016, -0.15, -5.2, -11], "Sc from the precursor alone, with no sink for its carbon": [0, 0, 0, 0, 0, 0, 0], "Sc from the precursor alone, if its residues can form solids, and its carbon graphite, with no barrier": [0, 0, 0, 0, 0, 0.019, 0.0071], "still_changing_in_the_last_cycle": "200 to 225 °C", "where_the_film_loses_almost_only_Al,_which_can't_last": "250 °C", "C left in broken ligands by its first dose": [8.3, 8.0, 6.9, 6.9, 6.8, 7.2, 8.8], "at_300_°C_where_the_cycles_give_no_growth": {"left_on_each_nm2": {"O*": 5.4, "ScI3*": 2.2, "C2*": 2.0, "C*": 0.62}}}, "RPBE": {"outcomes": {"50 °C": "no growth of Al3Sc, with solid ScH2 favoured", "75 to 200 °C": "no growth of Al3Sc", "225 to 250 °C": "etching", "275 to 650 °C": "etching; a dose converts or removes nearly all of the main solid within reach, so the amounts may depend on that assumed depth"}, "°C": [100, 150, 200, 250, 300, 350, 400], "Sc in a cycle": [-0.038, 0, -0.063, -1.4, -3.8, -3.8, -3.8], "Al in a cycle": [-0.12, -0.011, -0.19, -4.2, -11, -11, -11], "Sc from the precursor alone, with no sink for its carbon": [0, 0, 0, 0, 0, 0, 0], "Sc from the precursor alone, if its residues can form solids, and its carbon graphite, with no barrier": [0, 0, 0, 0, 0, 0, 0], "still_changing_in_the_last_cycle": "50 °C", "C left in broken ligands by its first dose": [0, 0, 0, 0, 0, 0, 0], "at_200_°C_where_the_cycles_give_no_growth": {"left_on_each_nm2": {"I*": 1.7, "Al*": 0.56}}}, "rev-vdW-DF2, if every adsorbate crowds every other": {"50 °C": "no growth of Al3Sc, with solid Al2O3 favoured", "75 to 175 °C": "no growth of Al3Sc, with solid Sc2O3 favoured", "200 °C": "no growth of Al3Sc, with solid C favoured", "225 to 275 °C": "no growth of Al3Sc, with solid Sc2O3 favoured", "300 to 350 °C": "etching, with solid Sc2O3 favoured", "375 to 425 °C": "etching, with solid Sc2O3 favoured; a dose converts or removes nearly all of the main solid within reach, so the amounts may depend on that assumed depth", "450 to 650 °C": "etching; a dose converts or removes nearly all of the main solid within reach, so the amounts may depend on that assumed depth"}, "rev-vdW-DF2, if a metal atom can join or leave the film with one halogen, as at a kink": {"50 to 125 °C": "no growth of Al3Sc, with solid Sc2O3 favoured", "150 to 200 °C": "no growth of Al3Sc, with solid C favoured", "225 to 250 °C": "no growth of Al3Sc, with solid Sc2O3 favoured", "275 °C": "etching, with solid Sc2O3 favoured", "300 °C": "etching, with solid C favoured", "325 °C": "etching, with solid C favoured; a dose converts or removes nearly all of the main solid within reach, so the amounts may depend on that assumed depth", "350 to 650 °C": "etching; a dose converts or removes nearly all of the main solid within reach, so the amounts may depend on that assumed depth"}}, "one_simulated_cycle": {"about": "Cycle 100 of rev-vdW-DF2's simulation at 400 °C, on each nm². Only the largest amounts are given.", "doses": [{"dose": "Sc(acac)3", "gases_given_off_less_taken_up": {"AlI(g)": 0.018, "H2(g)": 0.0072}, "left_after_its_purge": {"O*": 14, "Al*": 3.5, "ScI3*": 1.2, "I*": 0.32, "C*": 0.074}, "change_in_solids": {"Al3Sc(s)": -1.2, "ScAl2(s)": 0.029}}, {"dose": "AlI3", "gases_given_off_less_taken_up": {"AlI(g)": 24, "AlI3(g)": -13, "ScI3(g)": 3.8, "I2(g)": 0.73, "I(g)": 0.1}, "left_after_its_purge": {"O*": 14, "I*": 6.2, "C*": 0.074}, "change_in_solids": {"Al3Sc(s)": -2.6, "ScAl2(s)": -0.029}}, {"dose": "H2", "gases_given_off_less_taken_up": {"HI(g)": 2.4, "H2(g)": -1.2}, "left_after_its_purge": {"O*": 14, "I*": 3.8, "C*": 0.09}, "change_in_solids": {}}], "atoms_still_piling_up_in_each_cycle": {"O": 0.0055}}, "simulated_window_up_to_400_°C": {"rev-vdW-DF2": "none", "r²SCAN+rVV10": "none", "optB88-vdW": "none", "RPBE": "none", "agreement": "No functional has one.", "rev-vdW-DF2, if every adsorbate crowds every other": "none", "rev-vdW-DF2, if a metal atom can join or leave the film with one halogen, as at a kink": "none"}}